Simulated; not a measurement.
{"formula": "KCuMnSe2S", "space_group": "Cmcm", "property": "Bader charges", "method": {"name": "r²SCAN, with Bader's analysis of the density", "program": "our DFT code", "known_error": "In our tests on over 100 crystals, our DFT code's and VASP's mean charges of an element differed by 0.01 e in the median, and by about 0.3 e at most, in perchlorates, where our DFT code's match a calculation with all the electrons."}, "notes": ["A Bader charge is not an oxidation state: in a salt it's usually smaller, and in an alloy it also counts how the atoms share the space.", "Our own script averages the atoms' charges, and gives any maximum of the density on a bond between two like atoms of a non-metal or metalloid to those atoms.", "Electrons between the atoms, as in an electride, count as an atom's unless the density has a maximum there.", "The remaining notes are on the crystal's structure and ground state.", "Without a U, r²SCAN can turn an insulating sulfide or selenide with moments into a metal, as r²SCAN did GaV₄S₈ in our tests, though most such metals had no gap in HSE06 either.", "r²SCAN can give a metal moments that are too large, or that the real one lacks, and can choose the wrong order."], "structure": {"cell": {"a": 3.7, "b": 14.152, "c": 9.939}, "sites": [["K", "4c", 0, 0.2606, 0.25], ["Cu", "4c", 0, 0.5396, 0.25], ["Mn", "4a", 0, 0, 0], ["Se", "8f", 0, 0.3794, 0.5397], ["S", "4c", 0, 0.9482, 0.25]], "relaxed_in": "r²SCAN", "starting_structure": "a calculated one from the Open Quantum Materials Database"}, "values": {"mean_charges_e": {"K": 0.82, "Cu": 0.5, "Mn": 1.23, "Se": -0.82, "S": -0.9}, "mean_basin_volumes_Å3": {"K": 20.4, "Cu": 12.7, "Mn": 10.8, "Se": 31.0, "S": 24.1}}, "ground_state": {"method": "r²SCAN", "program": "our DFT code", "energy_above_hull_meV_per_atom": 45, "magnetic_order": "ferromagnetic"}, "run_times": {"this_property": ["Our DFT code, r²SCAN single point with Bader charges (12 atoms, 432 k-points, spin-polarised): 83 s on 16 vCPUs (Intel Xeon)."]}}